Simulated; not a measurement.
{"material": "amorphous Y₂O₃ on monolayer MoS₂", "family": "amorphous insulators on monolayer channels", "design": {"channel": "MoS2", "host": "Y", "guest": null, "share": 0.3, "nitrogen": 0}, "what": "one periodic stack of amorphous Y₂O₃ and monolayer MoS₂, with two interfaces", "formula": "Mo12Y44H8O70S24", "method": "A stack is periodic, with one perfect trigonal prismatic sheet of 12 formula units between the two faces of a film of the insulator. The film was melted and quenched alone by the learned potential PET-MAD, with every mass set to 25 u, and four hydrogens on each face, which extra anions balance (two H₂O in an oxide). Restraints kept it within 21 Å, the anions apart, and each hydrogen on an anion near its face. That potential, with D3's dispersion, laid the sheet on the film and set the stack's height. Then r²SCAN+rVV10 relaxed its atoms for up to about eight steps at Γ, and r²SCAN at one other k-point lined up the sheet and the film's middle by the potentials at their atoms. The insulator's edges are medians over 6 cells of the glass alone, which PET-MAD quenched and r²SCAN relaxed. They are from PBE0 with 1/ε∞ of exact exchange, in one snapshot of PET-MAD's zero-point and 300 K vibrations. The sheet is cut from the 2H crystal, as r²SCAN+rVV10 relaxes that. Its edges are the free sheet's in HSE06, each moved as spin–orbit coupling moves r²SCAN's. The code is our DFT code, but for the crystal, the spin–orbit shifts and the glass's ε∞, which are VASP's.", "check_against_measurements": {"summary": "This method failed its check, against 20 barriers for holes by photoemission on MoS₂ and WS₂ of one or more layers. A change of insulator was 1.31 eV off (root mean square), where 0.5 was allowed and predicting no change gives 1.28. The values were 1.0 eV off, and the worst, one each of TiO₂ and ZnO, 2.5 eV. Three changes of channel on silica were 0.95 eV off, against 0.57. Six conduction edges by internal photoemission were from 0.4 eV too low to 1.4 eV too high. These figures are from before hydrogen was tethered to the anions in the melt. The channel's gap, which the barrier for electrons subtracts, is unchecked, as are the density, the permittivity and the bonds.", "properties": {}}, "caveats": ["The barriers rest on the dipoles of the film's faces, which the potential and the assumed amount of hydrogen set, and the standard errors leave that out. The potential feels no long-range field, and nothing keeps a film unpolarised. So a stack's barriers are for the film's middle, between faces whose own can differ by 2 eV. An insulator that is grown on a sheet may meet it quite differently, and its screening of the sheet's gap isn't included.", "A stack has a gap if r²SCAN gives it over 0.3 eV at its one k-point. The others are averaged in, and the mean is unsound if they are the majority.", "By our own rule, a cell is partly crystallised if its cations' strongest Bragg peak is over half a perfect crystal's. Glassy ones have 0.15 to 0.4 of it, and some lie between.", "The hybrid's gaps of these glasses can miss those of real films by about 2 eV either way. Silica's is 9.9 eV against a measured 8.9 (Afanas'ev and Stesmans, 2000).", "The quick quench leaves defects in some films, such as molecules of water, or silicon with under four anions."], "caution": "Some of these results are doubtful; see the notes after them.", "this_stack": {"electron_barrier_ev": 3.566, "hole_barrier_ev": -0.193, "r2scan_gap_at_one_k_point_ev": 0.707}, "mean_of_all_stacks": {"electron_barrier_ev": 3.442, "hole_barrier_ev": -0.067, "percent_with_a_gap": 93.75}, "partly_crystallised": false, "strongest_bragg_peak_of_the_cations": 0.425, "closest_pair_across_without_hydrogen": {"atoms": "S–O", "angstrom": 2.84}, "hydrogens_on_no_anion": 0, "oxygens_with_two_or_more_hydrogens": 0, "quench_ps": 14.4, "structure_from_learned_potential": {"lattice_angstrom": [[11.0, 0.0, 0.0], [-5.5, 9.526, 0.0], [0.0, 0.0, 24.784]], "sites_fractional": [["Mo", 0.1743, 0.6605, 0.064], ["S", 0.8409, 0.3247, 0.0001], ["S", 0.8408, 0.3256, 0.1254], ["Mo", 0.3404, 0.9943, 0.0642], ["S", 0.0091, 0.6611, 0.0006], ["S", 0.0067, 0.66, 0.1262], ["Mo", 0.1748, 0.1621, 0.0637], ["S", 0.8427, 0.826, 0.9993], ["S", 0.8413, 0.8266, 0.1253], ["Mo", 0.3413, 0.4936, 0.0635], ["S", 0.011, 0.1622, 0.9999], ["S", 0.0071, 0.1608, 0.1258], ["Mo", 0.5085, 0.8246, 0.0624], ["S", 0.1743, 0.4949, 0.0008], ["S", 0.1731, 0.4932, 0.1262], ["Mo", 0.5073, 0.3292, 0.0629], ["S", 0.1746, 0.9947, 0.001], ["S", 0.1726, 0.9939, 0.1266], ["Mo", 0.6747, 0.6603, 0.0623], ["S", 0.3405, 0.3275, 0.0007], ["S", 0.3415, 0.3284, 0.1264], ["Mo", 0.8449, 0.9933, 0.0616], ["S", 0.5069, 0.6584, 0.9997], ["S", 0.5089, 0.6603, 0.1258], ["Mo", 0.6751, 0.1589, 0.0624], ["S", 0.3416, 0.8281, 0.0015], ["S", 0.3444, 0.8283, 0.1264], ["Mo", 0.8416, 0.4926, 0.0628], ["S", 0.5061, 0.1611, 0.0017], ["S", 0.5093, 0.1632, 0.1248], ["Mo", 0.0074, 0.8266, 0.0632], ["S", 0.6748, 0.4934, 0.9998], ["S", 0.6761, 0.4947, 0.1246], ["Mo", 0.0077, 0.3263, 0.063], ["S", 0.6761, 0.9916, 0.9995], ["S", 0.6776, 0.9897, 0.1231], ["Y", 0.5649, 0.0156, 0.7275], ["O", 0.8537, 0.404, 0.6126], ["O", 0.702, 0.3301, 0.3398], ["Y", 0.0401, 0.3733, 0.6159], ["Y", 0.1592, 0.8163, 0.3643], ["Y", 0.3168, 0.3749, 0.6718], ["Y", 0.8532, 0.1126, 0.4758], ["O", 0.7783, 0.9535, 0.5393], ["Y", 0.1984, 0.8185, 0.5184], ["Y", 0.433, 0.2091, 0.7951], ["O", 0.0849, 0.2778, 0.6814], ["Y", 0.0763, 0.1571, 0.8397], ["O", 0.2296, 0.1455, 0.6225], ["O", 0.6791, 0.7598, 0.7493], ["O", 0.2198, 0.0657, 0.8301], ["O", 0.6167, 0.973, 0.4467], ["Y", 0.6739, 0.6427, 0.5954], ["O", 0.9758, 0.3511, 0.4586], ["Y", 0.9118, 0.9312, 0.3574], ["O", 0.5174, 0.1488, 0.6071], ["O", 0.2903, 0.8933, 0.4346], ["Y", 0.4905, 0.4565, 0.4329], ["O", 0.6681, 0.005, 0.8018], ["O", 0.776, 0.291, 0.733], ["Y", 0.8316, 0.4916, 0.7815], ["O", 0.0424, 0.9257, 0.5128], ["O", 0.5638, 0.724, 0.8546], ["Y", 0.1293, 0.2598, 0.3357], ["O", 0.4029, 0.3681, 0.7555], ["Y", 0.1218, 0.5025, 0.8474], ["O", 0.6328, 0.089, 0.2253], ["O", 0.3233, 0.0594, 0.5181], ["Y", 0.2971, 0.9949, 0.6576], ["O", 0.7124, 0.1901, 0.517], ["O", 0.1275, 0.5788, 0.6576], ["O", 0.0613, 0.6016, 0.7829], ["Y", 0.1301, 0.9656, 0.2583], ["O", 0.8641, 0.629, 0.5561], ["O", 0.7868, 0.0412, 0.335], ["O", 0.4709, 0.15, 0.7163], ["O", 0.3734, 0.0988, 0.2479], ["O", 0.2668, 0.4571, 0.5896], ["O", 0.5532, 0.0421, 0.895], ["O", 0.3641, 0.8956, 0.7812], ["O", 0.7457, 0.8352, 0.4224], ["Y", 0.5609, 0.7719, 0.4955], ["Y", 0.792, 0.5634, 0.3021], ["Y", 0.3315, 0.6859, 0.6069], ["O", 0.3584, 0.3587, 0.3514], ["O", 0.4226, 0.8609, 0.5355], ["Y", 0.9799, 0.6521, 0.6343], ["Y", 0.9026, 0.1783, 0.7308], ["Y", 0.5963, 0.8899, 0.3678], ["Y", 0.4316, 0.907, 0.2579], ["O", 0.1811, 0.8227, 0.603], ["O", 0.013, 0.8452, 0.4111], ["Y", 0.3938, 0.2484, 0.5637], ["Y", 0.8672, 0.434, 0.5234], ["O", 0.8743, 0.447, 0.2489], ["O", 0.5151, 0.0265, 0.3303], ["Y", 0.6243, 0.0097, 0.5901], ["O", 0.8802, 0.8241, 0.6327], ["Y", 0.2008, 0.0757, 0.4466], ["O", 0.2359, 0.4453, 0.2626], ["O", 0.2172, 0.3706, 0.8779], ["O", 0.9414, 0.7942, 0.2959], ["O", 0.8795, 0.0584, 0.8801], ["O", 0.1136, 0.5692, 0.538], ["O", 0.5503, 0.7458, 0.5875], ["O", 0.6013, 0.5011, 0.2477], ["O", 0.8264, 0.522, 0.4506], ["O", 0.225, 0.0363, 0.3428], ["O", 0.3072, 0.3011, 0.4882], ["Y", 0.0812, 0.5416, 0.2735], ["Y", 0.8502, 0.7298, 0.4731], ["Y", 0.4823, 0.5908, 0.7758], ["O", 0.3864, 0.582, 0.4522], ["O", 0.414, 0.8686, 0.6676], ["Y", 0.1324, 0.8423, 0.8063], ["Y", 0.8909, 0.416, 0.3942], ["O", 0.4702, 0.7493, 0.2991], ["Y", 0.4491, 0.8367, 0.8505], ["Y", 0.1927, 0.4223, 0.5004], ["O", 0.7354, 0.0686, 0.666], ["O", 0.5298, 0.4224, 0.625], ["Y", 0.4998, 0.0705, 0.4725], ["Y", 0.7716, 0.8673, 0.829], ["O", 0.8044, 0.5672, 0.6994], ["Y", 0.7742, 0.213, 0.2908], ["O", 0.6453, 0.3094, 0.8253], ["O", 0.9911, 0.3479, 0.3269], ["O", 0.2067, 0.7905, 0.2723], ["O", 0.6253, 0.606, 0.5049], ["Y", 0.8834, 0.8119, 0.7209], ["Y", 0.7649, 0.1901, 0.856], ["Y", 0.9944, 0.0148, 0.5805], ["O", 0.2114, 0.7442, 0.8795], ["O", 0.0464, 0.0919, 0.2815], ["O", 0.1161, 0.8438, 0.7147], ["Y", 0.662, 0.3272, 0.6635], ["O", 0.9861, 0.2912, 0.8101], ["O", 0.3172, 0.6287, 0.804], ["O", 0.4635, 0.2225, 0.4247], ["O", 0.8992, 0.7402, 0.8083], ["O", 0.631, 0.5767, 0.3556], ["O", 0.9494, 0.0199, 0.7677], ["O", 0.0063, 0.5974, 0.3465], ["O", 0.041, 0.1275, 0.4102], ["Y", 0.25, 0.6882, 0.729], ["Y", 0.4554, 0.1972, 0.3386], ["Y", 0.468, 0.5479, 0.2994], ["O", 0.0148, 0.2201, 0.5472], ["O", 0.3743, 0.5877, 0.6974], ["O", 0.903, 0.4345, 0.8769], ["H", 0.4247, 0.1503, 0.2164], ["H", 0.2216, 0.3966, 0.2287], ["H", 0.6649, 0.1104, 0.1887], ["H", 0.6064, 0.4852, 0.2098], ["H", 0.5139, 0.0747, 0.9221], ["H", 0.2899, 0.3979, 0.9044], ["H", 0.8626, 0.4704, 0.9021], ["H", 0.1897, 0.76, 0.9155]]}, "structure_after_r2scan": {"lattice_angstrom": [[11.0, 0.0, 0.0], [-5.5, 9.526, 0.0], [0.0, 0.0, 24.784]], "sites_fractional": [["Mo", 0.2004, 0.6533, 0.0622], ["S", 0.8659, 0.317, 0.9978], ["S", 0.8668, 0.3172, 0.1241], ["Mo", 0.3668, 0.9865, 0.0623], ["S", 0.0333, 0.6514, 0.9989], ["S", 0.0324, 0.6514, 0.125], ["Mo", 0.2006, 0.1533, 0.0612], ["S", 0.868, 0.8182, 0.9968], ["S", 0.8669, 0.82, 0.1237], ["Mo", 0.3668, 0.4866, 0.0611], ["S", 0.0362, 0.1537, 0.9967], ["S", 0.0329, 0.1519, 0.1236], ["Mo", 0.5349, 0.8188, 0.0605], ["S", 0.2003, 0.4885, 0.9983], ["S", 0.199, 0.4849, 0.1242], ["Mo", 0.5336, 0.3214, 0.0618], ["S", 0.2007, 0.9856, 0.9986], ["S", 0.198, 0.9853, 0.1249], ["Mo", 0.7009, 0.653, 0.0606], ["S", 0.3672, 0.3201, 0.9981], ["S", 0.3661, 0.3205, 0.1247], ["Mo", 0.8691, 0.986, 0.0592], ["S", 0.5335, 0.6519, 0.9974], ["S", 0.5343, 0.6526, 0.1239], ["Mo", 0.7004, 0.151, 0.0606], ["S", 0.3673, 0.8205, 0.999], ["S", 0.3699, 0.8204, 0.1252], ["Mo", 0.8668, 0.4843, 0.0615], ["S", 0.5321, 0.1548, 1.0], ["S", 0.5346, 0.1548, 0.1239], ["Mo", 0.0329, 0.8182, 0.0613], ["S", 0.7007, 0.4854, 0.998], ["S", 0.7021, 0.4877, 0.1242], ["Mo", 0.0334, 0.3184, 0.0605], ["S", 0.701, 0.9853, 0.9964], ["S", 0.704, 0.983, 0.1217], ["Y", 0.5546, 0.0193, 0.7281], ["O", 0.8452, 0.4057, 0.6139], ["O", 0.6975, 0.3384, 0.339], ["Y", 0.0323, 0.3759, 0.6161], ["Y", 0.1529, 0.8172, 0.3663], ["Y", 0.3078, 0.3765, 0.6714], ["Y", 0.8452, 0.115, 0.477], ["O", 0.7701, 0.9547, 0.5404], ["Y", 0.1904, 0.8207, 0.52], ["Y", 0.4195, 0.21, 0.7946], ["O", 0.0756, 0.2787, 0.6819], ["Y", 0.0666, 0.1585, 0.8399], ["O", 0.2217, 0.149, 0.6227], ["O", 0.6709, 0.7575, 0.7503], ["O", 0.2106, 0.0691, 0.8318], ["O", 0.6073, 0.9741, 0.4479], ["Y", 0.6655, 0.6439, 0.5952], ["O", 0.9706, 0.354, 0.4583], ["Y", 0.9062, 0.9349, 0.3583], ["O", 0.5096, 0.152, 0.6074], ["O", 0.2822, 0.8961, 0.4364], ["Y", 0.4812, 0.4598, 0.4342], ["O", 0.6564, 0.002, 0.8018], ["O", 0.7634, 0.2891, 0.7386], ["Y", 0.8208, 0.4949, 0.7826], ["O", 0.0338, 0.9271, 0.5134], ["O", 0.5537, 0.7235, 0.8562], ["Y", 0.1207, 0.2663, 0.3395], ["O", 0.3896, 0.3693, 0.7571], ["Y", 0.111, 0.5045, 0.8468], ["O", 0.6374, 0.0704, 0.2247], ["O", 0.315, 0.0616, 0.5198], ["Y", 0.2878, 0.9979, 0.6573], ["O", 0.7062, 0.1934, 0.5176], ["O", 0.119, 0.5807, 0.6586], ["O", 0.05, 0.604, 0.784], ["Y", 0.1304, 0.9726, 0.2615], ["O", 0.854, 0.629, 0.5565], ["O", 0.7862, 0.0498, 0.3366], ["O", 0.4613, 0.1539, 0.7164], ["O", 0.3748, 0.1033, 0.2454], ["O", 0.259, 0.4572, 0.5909], ["O", 0.5521, 0.0413, 0.8995], ["O", 0.3555, 0.9009, 0.7829], ["O", 0.7404, 0.8408, 0.4224], ["Y", 0.5517, 0.774, 0.4965], ["Y", 0.7859, 0.5687, 0.3018], ["Y", 0.3244, 0.6875, 0.608], ["O", 0.3519, 0.3621, 0.3518], ["O", 0.4149, 0.8644, 0.537], ["Y", 0.9702, 0.6522, 0.6344], ["Y", 0.8935, 0.1797, 0.7308], ["Y", 0.5952, 0.8958, 0.3691], ["Y", 0.428, 0.9114, 0.2604], ["O", 0.1707, 0.824, 0.6042], ["O", 0.0071, 0.849, 0.4111], ["Y", 0.3868, 0.2522, 0.5643], ["Y", 0.8615, 0.4372, 0.5241], ["O", 0.8684, 0.452, 0.2461], ["O", 0.5196, 0.0388, 0.3295], ["Y", 0.6152, 0.0137, 0.5907], ["O", 0.8715, 0.8241, 0.6334], ["Y", 0.1934, 0.0764, 0.4481], ["O", 0.2302, 0.4554, 0.2633], ["O", 0.2053, 0.3712, 0.8802], ["O", 0.9361, 0.8012, 0.2949], ["O", 0.8709, 0.0577, 0.8817], ["O", 0.1041, 0.5677, 0.5406], ["O", 0.5411, 0.7454, 0.5876], ["O", 0.5875, 0.4922, 0.2481], ["O", 0.8285, 0.5311, 0.451], ["O", 0.225, 0.0367, 0.343], ["O", 0.3013, 0.3045, 0.4887], ["Y", 0.0734, 0.5454, 0.274], ["Y", 0.8436, 0.7342, 0.4736], ["Y", 0.471, 0.5923, 0.7753], ["O", 0.3765, 0.5836, 0.4522], ["O", 0.4051, 0.8716, 0.6684], ["Y", 0.1236, 0.8449, 0.8075], ["Y", 0.8835, 0.4195, 0.3947], ["O", 0.4647, 0.754, 0.3009], ["Y", 0.442, 0.8389, 0.8504], ["Y", 0.1841, 0.4226, 0.5013], ["O", 0.7261, 0.0758, 0.6669], ["O", 0.523, 0.4245, 0.6262], ["Y", 0.4917, 0.0725, 0.4744], ["Y", 0.7623, 0.866, 0.8292], ["O", 0.7968, 0.5677, 0.7012], ["Y", 0.765, 0.2131, 0.2917], ["O", 0.6282, 0.3064, 0.8292], ["O", 0.981, 0.3516, 0.3262], ["O", 0.2019, 0.7943, 0.2724], ["O", 0.617, 0.6081, 0.5043], ["Y", 0.8759, 0.8128, 0.7212], ["Y", 0.7538, 0.1938, 0.8516], ["Y", 0.985, 0.0163, 0.5811], ["O", 0.2054, 0.7468, 0.8806], ["O", 0.0502, 0.1035, 0.283], ["O", 0.1086, 0.8473, 0.7166], ["Y", 0.6535, 0.3283, 0.6642], ["O", 0.9757, 0.2913, 0.811], ["O", 0.3074, 0.632, 0.8049], ["O", 0.4585, 0.226, 0.4253], ["O", 0.8903, 0.7428, 0.8102], ["O", 0.6269, 0.584, 0.3544], ["O", 0.9389, 0.0211, 0.7687], ["O", 0.9956, 0.6007, 0.3453], ["O", 0.0358, 0.13, 0.4113], ["Y", 0.2401, 0.6923, 0.7293], ["Y", 0.4528, 0.2068, 0.3397], ["Y", 0.4613, 0.5511, 0.3], ["O", 0.0062, 0.2219, 0.5478], ["O", 0.364, 0.5898, 0.6983], ["O", 0.8921, 0.4352, 0.8783], ["H", 0.4219, 0.1649, 0.2155], ["H", 0.2011, 0.3844, 0.2357], ["H", 0.6739, 0.0927, 0.1888], ["H", 0.5927, 0.4612, 0.2124], ["H", 0.5011, 0.0881, 0.9088], ["H", 0.2987, 0.4143, 0.8945], ["H", 0.8431, 0.4699, 0.8998], ["H", 0.1821, 0.764, 0.9162]]}, "definitions": "The barrier for holes is the channel's valence edge less the insulator's, and that for electrons is the insulator's conduction edge less the channel's. By our own rule, the glass's valence edge passes over one filled level for every 20 anions, which in oxides usually puts it 0.2 to 0.7 eV under the highest, and with nitrogen can put it further. Its conduction edge passes over up to as many empty levels that are spread over fewer than ten atoms.", "notes_on_the_results": {"caveats": ["Half or more of this design's stacks partly crystallised, so its mean barriers aren't those of a wholly amorphous insulator."]}, "run_times": ["r²SCAN and HSE06 on the channel in our DFT code, 2 runs (3 to 12 atoms): 8 to 30 s each on 16 vCPUs (AMD EPYC, Intel Xeon).", "melt, quench and vibrations of the glass with PET-MAD, 6 runs (100 atoms): 794 to 1,457 s each on 4 vCPUs (AMD EPYC, Intel Xeon).", "r²SCAN relaxation of the glass in our DFT code, 6 runs (100 atoms): 71 to 793 s each on 16 vCPUs (AMD EPYC, Intel Xeon).", "levels of the glass in our DFT code, once with HSE06 and twice with dielectric-dependent PBE0, 6 runs (100 atoms): 268 to 374 s each on 16 vCPUs (AMD EPYC, Intel Xeon).", "melt and quench of the film with PET-MAD, 16 runs (122 atoms): 1,244 to 1,571 s each on 4 vCPUs (AMD EPYC).", "relaxation of the sheet on the film with PET-MAD and D3, 16 runs (158 atoms): 456 to 550 s each on 4 vCPUs (AMD EPYC).", "r²SCAN+rVV10 relaxation of the stack in our DFT code, 16 runs (158 atoms): 63 to 151 s each on 16 vCPUs (AMD EPYC)."]}